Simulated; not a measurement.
{"formula": "CuInTiS4", "space_group": "Imma", "property": "Seebeck coefficient against doping and temperature", "of": {"carriers": "holes"}, "method": {"name": "Boltzmann equation at a constant relaxation time, on r²SCAN's bands with spin–orbit coupling", "program": "The DFT code and BoltzTraP2 26.3.1", "known_error": "In our tests on six undoped semimetals at 300 K, it had the wrong sign in four, and missed the measured coefficients by 9 to 177 μV/K. In later tests with the DFT code on ScAs and WSi₂, whose bands overlap by over 1 eV, it had the right signs, and missed their small coefficients by up to 7 μV/K. In our tests on 18 doped crystals with gaps under 1 eV in r²SCAN, it missed 76 measured coefficients by 24 μV/K in the median, and nine in ten by under 100."}, "notes": ["BoltzTraP2 interpolated the bands from 207 k-points that symmetry leaves distinct, and misses further points near the edges by about 3 meV.", "Each mass is that of one parabolic band with as many holes and the same conductivity or Seebeck coefficient. Those are of the holes alone, and count the undoped crystal's own among them.", "The values without an axis are for grains of all orientations side by side.", "While one sign of carrier conducts, the coefficient depends on how the relaxation time changes with energy, and not on its length. The second set of values has scattering in proportion to the density of states, which in doped crystals missed measurements by more, nearly always falling short, and sometimes had the wrong sign.", "Doping only moves the Fermi level in the static crystal's bands, which is crude at 10²¹ per cm³. Phonon drag and polarons are left out, and whether the crystal can be so doped or so heated isn't calculated.", "The remaining notes are on the crystal's structure and ground state.", "r²SCAN puts Cu's and Ag's filled d levels too high, so such a compound's gap is typically 0.6 to 1.1 eV too narrow, and can close."], "caution": "Some of these results are doubtful; see the notes after them.", "values": {"net_doping_per_cm3": [1e+18, 1e+19, 1e+20, 1e+21], "seebeck_coefficient_microvolt_per_K": {"300 K": [39, 114, 111, 76], "600 K": [17, 40, 163, 123], "900 K": [15, 22, 87, 148]}, "seebeck_coefficient_with_scattering_by_density_of_states_microvolt_per_K": {"300 K": [-14, -7, -15, 9], "600 K": [-11, -12, -14, -9], "900 K": [-13, -13, -15, -16]}, "seebeck_coefficient_by_axis_microvolt_per_K": {"a": {"300 K": [56, 113, 83, 69], "600 K": [9, 29, 132, 109], "900 K": [-9, -2, 56, 128]}, "b": {"300 K": [-111, 26, 219, 91], "600 K": [-39, -11, 201, 144], "900 K": [8, 16, 92, 170]}, "c": {"300 K": [118, 190, 151, 69], "600 K": [163, 182, 229, 127], "900 K": [129, 136, 188, 165]}}, "conductivity_over_relaxation_time_1e18_per_ohm_m_s": {"300 K": [1.0, 1.3, 4.9, 27], "600 K": [3.0, 3.0, 4.5, 24], "900 K": [6.3, 6.3, 6.7, 21]}, "conductivity_over_relaxation_time_by_axis_1e18_per_ohm_m_s": {"a": {"300 K": [2.3, 3.0, 10, 40], "600 K": [5.8, 5.9, 8.4, 35], "900 K": [11, 11, 12, 30]}, "b": {"300 K": [0.42, 0.35, 1.8, 24], "600 K": [2.1, 2.1, 2.7, 21], "900 K": [5.2, 5.2, 5.3, 18]}, "c": {"300 K": [0.3, 0.44, 2.7, 18], "600 K": [1.1, 1.2, 2.4, 16], "900 K": [2.6, 2.7, 3.3, 14]}}, "undoped_seebeck_coefficient_microvolt_per_K": {"300 K": 27, "600 K": 14, "900 K": 14}, "undoped_seebeck_coefficient_with_scattering_by_density_of_states_microvolt_per_K": {"300 K": -14, "600 K": -11, "900 K": -13}, "undoped_seebeck_coefficient_by_axis_microvolt_per_K": {"a": {"300 K": 45, "600 K": 7, "900 K": -9}, "b": {"300 K": -123, "600 K": -42, "900 K": 7}, "c": {"300 K": 104, "600 K": 161, "900 K": 128}}, "undoped_conductivity_over_relaxation_time_1e18_per_ohm_m_s": {"300 K": 1.0, "600 K": 3.0, "900 K": 6.3}, "undoped_conductivity_over_relaxation_time_by_axis_1e18_per_ohm_m_s": {"a": {"300 K": 2.3, "600 K": 5.8, "900 K": 11}, "b": {"300 K": 0.43, "600 K": 2.1, "900 K": 5.2}, "c": {"300 K": 0.29, "600 K": 1.1, "900 K": 2.6}}, "undoped_carriers_of_each_sign_per_cm3": {"300 K": 5.5e+18, "600 K": 3.4e+19, "900 K": 1.1e+20}, "fermi_level_below_the_valence_band_top_eV": {"300 K": [-0.01, 0.01, 0.09, 0.22], "600 K": [-0.03, -0.02, 0.04, 0.19], "900 K": [-0.05, -0.05, -0.01, 0.15]}, "conductivity_mass_in_electron_masses": {"300 K": [0.33, 0.35, 0.57, 1.0], "600 K": [0.69, 0.7, 0.79, 1.2], "900 K": [1.1, 1.1, 1.1, 1.4]}, "seebeck_mass_in_electron_masses": {"300 K": [0.54, 0.56, 0.9, 2.6], "600 K": [1.2, 1.2, 1.4, 2.4], "900 K": [1.8, 1.8, 1.9, 2.2]}, "highest_power_factor_over_relaxation_time_1e10_W_per_m_K2_s": {"300 K": 16, "600 K": 36, "900 K": 45}, "doping_at_that_power_factor_per_cm3": {"300 K": 1e+21, "600 K": 1e+21, "900 K": 1e+21}, "seebeck_coefficient_at_that_power_factor_microvolt_per_K": {"300 K": 77, "600 K": 125, "900 K": 148}, "with_a_coefficient_of_at_least_100_microvolt_per_K": {"highest_power_factor_over_relaxation_time_1e10_W_per_m_K2_s": {"300 K": 10}, "doping_at_that_power_factor_per_cm3": {"300 K": 3e+20}, "seebeck_coefficient_at_that_power_factor_microvolt_per_K": {"300 K": 100}}, "gap_of_these_bands_eV": 0.0}, "structure": {"cell": {"a": 7.103, "b": 7.314, "c": 10.467}, "sites": [["Cu", "4e", 0, 0.25, 0.6247], ["In", "4a", 0, 0, 0], ["Ti", "4c", 0.25, 0.25, 0.25], ["S", "8h", 0, 0.0166, 0.2562], ["S", "8i", 0.2483, 0.25, 0.4859]], "relaxed_in": "r²SCAN", "starting_structure": "a calculated one from the Alexandria database"}, "ground_state": {"method": "r²SCAN", "program": "dft", "energy_above_hull_meV_per_atom": 25, "magnetic_order": "none"}, "notes_on_the_results": {"notes": ["The undoped crystal's own electrons and holes change the coefficient by 10 μV/K or more up to 10¹⁹ per cm³ at 300 K, up to 10²⁰ at 600 K and up to 10²¹ at 900 K, and the second set's often at heavier doping and lower temperature too. Those values hang on the gap, and on giving electrons and holes the same relaxation time. r²SCAN can close a real gap. HSE06 gives these bands a gap of 0.58 eV.", "The bands have next to no gap or overlap, against a gap or overlap of under 0.05 eV without spin–orbit coupling. A narrow gap or an overlap can change much with the method, and these results with it.", "Within 0.3 eV of their top, the valence bands have maxima at Γ (one valley), at Γ (one valley, 0.11 eV lower), at a point near k = (0.25, 0, 0) (2 valleys, 0.20 eV lower) and at the zone-boundary point k = (0, 0, 1) (one valley, 0.26 eV lower). Here k is in the reciprocal axes of the conventional cell. Valleys with a barrier of under 15 meV between them count as one.", "If the real crystal has a gap, even HSE06 may leave it too narrow or closed, since the structure was relaxed without one, which can move the bonds that set it.", "The undoped values hang on the gap, and the coefficient above all on the assumption that electrons and holes have the same relaxation time. At 300, 600 and 900 K the two sets disagree even in its sign, so the bands alone don't settle it.", "The highest power factor is sought among the dopings of 10¹⁷ to 10²¹ per cm³ that give the coefficient the carriers' own sign, and leave the Fermi level within 0.5 eV of the gap. At 900 K it is still rising at one of those limits. At 300 K its coefficient is under 100 μV/K in size, so the carriers' own conduction of heat would leave a poor thermoelectric."]}, "run_times": {"this_property": ["r²SCAN+SOC single point with band energies, 4 runs (14 atoms, 192 k-points): from 12 s (bands at 30 k-points) to 92 s (bands at 89 k-points) on 16 vCPUs, summing to 3.4 min.", "BoltzTraP2, band interpolation and Boltzmann transport (14 atoms, 13 bands, 207 irreducible k-points): 8 s on 4 vCPUs (AMD EPYC).", "BoltzTraP2, band interpolation and search for valleys (14 atoms, 13 bands, 207 irreducible k-points): 5 s on 4 vCPUs (AMD EPYC).", "Together these used 55 vCPU-minutes."]}}